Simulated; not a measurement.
{"subject": "a clean grain boundary", "material": "Ru (hcp)", "boundary": "(1 1 -2 11)[1-100] symmetric tilt boundary", "method": "Plane-wave PAW DFT in our DFT code, at 0 K, without vibrations or spin–orbit coupling. The cell is a periodic bicrystal of 142 atoms, with two equivalent boundaries about 14 Å apart. r²SCAN relaxed its atoms (to 0.01 eV/Å, from a shaken start in place of the program's test for saddles) and its third vector, with the other two held at r²SCAN's bulk lattice. The boundary's energy is the bicrystal's excess over the perfect crystal, on the same k-points in the plane. The work of separation is the energy to part one boundary into two faces in the same repeat, so it has no plastic work and no larger reconstruction. The faces are as the cut leaves them, and may keep part of the boundary. r²SCAN relaxed the faces on a coarser mesh, and their energy is on the bicrystal's. The values in PBEsol and RPBE are single points on r²SCAN's structures, scaled evenly to each method's own bulk volume. The bicrystal's mesh has 54 k-points, a Gaussian smearing of 0.15 eV is extrapolated to none, and the smooth cutoff's middle is 450 eV in r²SCAN, 450 eV in PBEsol and 450 eV in RPBE. The search for lower electronic states was on for these energies.", "search": "Potentials only proposed the structures. 1,467 trials, many with annealing, varied the grains' slide and the boundary's number of atoms, in one coincidence cell alone. Most ran on the learned potential NEP89, and the learned potential PET-MAD ranked the best. The first two searches, which were independent, ended on the same energy. r²SCAN relaxed 3 candidates, and this is the lowest that ended soundly, or the simplest within 0.003 J/m² plus 0.7% of it. The cut is the weakest that the potential found among 105 flat and wavy ones, with the two weakest compared in r²SCAN.", "lab_check": "This sort missed its lab check, of clean boundaries in metals. The median of three of our higher-energy boundaries stood for a polycrystal. The energies were measured hot, and ours are at 0 K. Works of separation are unchecked.", "our_tests": "These are of samples from all our crystals. Of 62 boundaries searched again, about three times as long and from other seeds, 4 fell by 3 to 5% in energy and no other by over 1%. In 30, grains 1.7 times as thick changed the energy by 1.3% on average (at most 6.5%), and the excess volume by 0.03 Å (10% of its mean). Relaxing 13 again, with no symmetry and the program's own tolerances and test for saddles, left 12 within 0.5%, while one grain of the other transformed. On six, VASP's r²SCAN was within 3% of our DFT code's in the work of separation, and in the energy within 4%, or 0.003 J/m² for a twin of 0.02.", "geometry": {"relation": "The upper grain is the lower one turned by 180° about the boundary's normal.", "disorientation_deg": 32, "lower_grain's_directions": {"x": "[1-100]", "y": "[11 11 -22 -6]"}, "r²SCAN_lattice_constants_A": [2.704, 2.704, 4.262], "in_series": ["symmetric tilt about [1-100], at 32° (the tilt angle, which is 0° on (0001))"]}, "boundary_energy_J_m2": {"r²SCAN": 2.113, "PBEsol": 2.265, "RPBE": 1.934}, "work_of_separation_J_m2": {"r²SCAN": 4.34, "PBEsol": 4.65, "RPBE": 3.56}, "agreement": "The methods agree on the sign of the boundary's energy, and span 16% of r²SCAN's value. The methods agree on the sign of the work of separation, and span 25% of r²SCAN's value.", "r²SCAN_plain_faces": {"about": "r²SCAN relaxed the perfect crystal's slab, 14 Å thick or more and in its smallest repeat, at the flat cut on this plane that the potential found weakest. Where the grains' planes differ, it's the mean of their two slabs. The work to those faces is the work of that cleaving less the boundary's energy.", "work_of_cleaving_the_perfect_crystal_J_m2": 6.46, "work_of_separation_to_those_faces_J_m2": 4.35}, "r²SCAN_form": {"about": "A bond joins atoms within 3.24 Å. An atom is disturbed if its nearest shells, of twelve or more atoms, lie, as a root mean square, over a tenth of the shortest bond from their places in either grain. A hole's radius is the distance from its middle to the nearest nucleus. Counts are for one boundary.", "excess_volume_A3_per_A2": 0.28, "repeat_in_coincidence_cells": 1, "repeat's_area_A2": 72.5, "the_boundary's_plane_is": "no mirror or glide plane", "disturbed_atoms_per_nm2": 35.9, "net_bonds_missing_per_nm2": 22.1, "bonds_cut_in_separation_per_nm2": 40.0, "shortest_distances_A": {"bicrystal": {"Ru–Ru": 2.42}, "bulk": {"Ru–Ru": 2.64}}, "roomiest_hole's_radius_A": {"bicrystal": 2.23, "bulk": 1.89}}, "r²SCAN_sites": {"about": "The 12 most disturbed of the boundary's unlike sites, and then the bulk's.", "columns": ["element", "height_over_the_boundary_A", "in_each_repeat", "bonds", "shortest_bond_A", "mean_bond_A", "voronoi_volume_A3", "bader_charge_e"], "rows": [["Ru", -0.91, 1, 9, 2.42, 2.56, 13.7, -0.06], ["Ru", 0.07, 1, 9, 2.44, 2.58, 14.2, -0.05], ["Ru", 1.1, 1, 9, 2.44, 2.54, 13.2, -0.03], ["Ru", 0.17, 1, 9, 2.49, 2.55, 13.4, -0.06], ["Ru", -0.08, 1, 11, 2.44, 2.76, 15.0, 0.04], ["Ru", -1.0, 1, 11, 2.59, 2.72, 15.2, -0.01], ["Ru", 1.23, 1, 11, 2.55, 2.67, 14.2, -0.04], ["Ru", -2.07, 1, 11, 2.52, 2.67, 14.1, -0.02], ["Ru", 0.23, 1, 11, 2.62, 2.71, 15.1, -0.03], ["Ru", 2.08, 1, 11, 2.62, 2.67, 14.3, -0.03], ["Ru", -1.67, 1, 11, 2.49, 2.67, 14.3, 0.0], ["Ru", -2.38, 1, 11, 2.56, 2.7, 14.7, -0.02], ["Ru", "bulk", null, 12, 2.64, 2.67, 13.5, 0.0]]}, "r²SCAN_other_forms": [{"repeat_in_coincidence_cells": 1, "boundary_energy_J_m2": 2.191, "excess_volume_A3_per_A2": 0.31}, {"repeat_in_coincidence_cells": 1, "boundary_energy_J_m2": 2.259, "excess_volume_A3_per_A2": 0.34}], "r²SCAN_structure": {"about": "The relaxed bicrystal, in Cartesian Å. One boundary lies at z = 13.50, and the other at about 0.", "cell": [[4.684, 0.0, 0.0], [-2.342, 15.471, 0.0], [0.0, 0.0, 27.007]], "atoms": ["Ru 2.63 11.07 0.07", "Ru -0.41 2.76 0.17", "Ru 1.93 3.98 0.23", "Ru -0.35 5.19 0.72", "Ru 1.87 6.53 1.04", "Ru 1.20 13.84 1.10", "Ru -1.14 15.09 1.23", "Ru -0.39 7.96 1.28", "Ru 3.47 0.82 1.58", "Ru 1.91 9.21 1.73", "Ru 1.21 2.10 2.01", "Ru -0.46 10.52 2.08", "Ru 3.45 3.45 2.42", "Ru 1.92 11.75 2.50", "Ru 1.17 4.71 2.73", "Ru -0.46 13.09 2.91", "Ru 3.50 6.04 3.05", "Ru 1.97 14.46 3.34", "Ru 1.13 7.32 3.41", "Ru 1.95 0.24 3.66", "Ru -1.21 8.63 3.75", "Ru 4.28 1.55 4.03", "Ru 1.13 9.91 4.15", "Ru 1.92 2.84 4.40", "Ru -1.20 11.22 4.52", "Ru -0.41 4.16 4.76", "Ru 1.14 12.53 4.94", "Ru 1.93 5.46 5.12", "Ru -1.18 13.82 5.32", "Ru -0.41 6.76 5.46", "Ru 1.15 15.13 5.70", "Ru 1.93 8.05 5.83", "Ru 1.15 0.94 6.09", "Ru -0.42 9.34 6.21", "Ru 3.49 2.26 6.43", "Ru 1.93 10.64 6.57", "Ru 1.15 3.56 6.79", "Ru -0.42 11.92 7.01", "Ru 3.49 4.86 7.18", "Ru 1.93 13.22 7.38", "Ru 1.15 6.17 7.52", "Ru -0.42 14.52 7.77", "Ru 3.49 7.46 7.90", "Ru 4.27 0.36 8.12", "Ru 1.16 8.76 8.29", "Ru 1.93 1.67 8.48", "Ru -1.21 10.04 8.67", "Ru -0.41 2.97 8.84", "Ru 1.14 11.32 9.05", "Ru 1.92 4.28 9.21", "Ru -1.20 12.64 9.44", "Ru -0.40 5.60 9.56", "Ru 1.15 13.96 9.78", "Ru 1.94 6.88 9.97", "Ru -1.21 15.25 10.17", "Ru -0.37 8.14 10.29", "Ru 3.47 1.09 10.48", "Ru 1.89 9.47 10.73", "Ru 1.16 2.41 10.89", "Ru -0.39 10.78 11.13", "Ru 3.49 3.73 11.20", "Ru 1.80 12.06 11.44", "Ru 1.20 5.04 11.60", "Ru -0.39 13.37 11.83", "Ru 3.49 6.29 12.03", "Ru 1.90 14.70 12.24", "Ru 1.22 7.52 12.51", "Ru 1.97 0.43 12.54", "Ru -1.13 8.72 12.59", "Ru 4.14 1.90 12.80", "Ru 2.12 3.54 13.43", "Ru -0.28 4.40 13.58", "Ru 2.75 12.71 13.67", "Ru 0.41 11.49 13.73", "Ru 2.69 10.29 14.22", "Ru 0.47 8.94 14.55", "Ru 1.15 1.63 14.60", "Ru 3.48 0.38 14.73", "Ru 2.73 7.51 14.78", "Ru -1.13 14.65 15.08", "Ru 0.43 6.26 15.24", "Ru 1.13 13.37 15.51", "Ru 2.80 4.95 15.58", "Ru -1.11 12.02 15.92", "Ru 0.42 3.72 16.00", "Ru 1.17 10.76 16.24", "Ru 2.80 2.38 16.41", "Ru -1.16 9.43 16.56", "Ru 0.37 1.01 16.84", "Ru 1.21 8.15 16.91", "Ru 0.40 15.23 17.17", "Ru 3.55 6.85 17.25", "Ru -1.94 13.92 17.54", "Ru 1.21 5.56 17.65", "Ru 0.42 12.63 17.90", "Ru 3.54 4.25 18.02", "Ru 2.75 11.31 18.26", "Ru 1.21 2.94 18.45", "Ru 0.41 10.01 18.62", "Ru 3.52 1.66 18.83", "Ru 2.75 8.71 18.96", "Ru 1.20 0.34 19.20", "Ru 0.41 7.42 19.33", "Ru 1.19 14.53 19.59", "Ru 2.76 6.13 19.72", "Ru -1.15 13.22 19.94", "Ru 0.42 4.83 20.07", "Ru 1.19 11.91 20.30", "Ru 2.76 3.55 20.52", "Ru -1.15 10.61 20.69", "Ru 0.41 2.25 20.88", "Ru 1.19 9.30 21.03", "Ru 2.76 0.95 21.27", "Ru -1.14 8.02 21.41", "Ru -1.93 15.11 21.62", "Ru 1.18 6.72 21.80", "Ru 0.41 13.80 21.99", "Ru 3.55 5.43 22.17", "Ru 2.75 12.51 22.34", "Ru 1.21 4.15 22.55", "Ru 0.42 11.19 22.72", "Ru 3.54 2.83 22.94", "Ru 2.75 9.88 23.06", "Ru 1.19 1.51 23.28", "Ru 0.40 8.59 23.47", "Ru 3.55 0.22 23.68", "Ru 2.71 7.33 23.79", "Ru -1.13 14.38 23.98", "Ru 0.45 6.00 24.23", "Ru 1.18 13.07 24.39", "Ru 2.74 4.69 24.63", "Ru -1.14 11.74 24.71", "Ru 0.54 3.41 24.94", "Ru 1.15 10.43 25.10", "Ru 2.73 2.10 25.33", "Ru -1.15 9.18 25.54", "Ru 0.44 0.77 25.74", "Ru 1.12 7.95 26.01", "Ru 0.38 15.04 26.04", "Ru 3.47 6.75 26.09", "Ru -1.80 13.57 26.30", "Ru 0.22 11.93 26.93"]}, "notes_on_the_results": {"doubts": ["In r²SCAN the cleaved cell is spin-polarised."]}, "run_times": ["search for the boundary's low forms, on the learned potential NEP89 (in LAMMPS) and the learned potential PET-MAD, 2 runs: 479 to 480 s each on 16 vCPUs (AMD EPYC, Intel Xeon).", "r²SCAN relaxation of the bulk, in our DFT code (2 atoms): 21 s on 16 vCPUs (AMD EPYC).", "r²SCAN relaxation of one form of the boundary, with single points of it and of the perfect crystal, in our DFT code, 3 runs (138 to 142 atoms): 874 to 1,096 s each on 32 vCPUs (AMD EPYC, Intel Xeon).", "r²SCAN single points of the bicrystal and the perfect crystal, in our DFT code, 2 runs (138 to 142 atoms): 2,434 to 2,861 s each on 32 vCPUs (AMD EPYC, AMD EPYC 9755).", "search for the weakest cut, on the learned potential PET-MAD (142 atoms): 285 s on 16 vCPUs (AMD EPYC).", "r²SCAN relaxation and single point of the cleaved cell, in our DFT code, in which at least one calculation stopped for want of memory (142 atoms): 10,109 s on 32 vCPUs (AMD EPYC).", "r²SCAN relaxation and single point of the cleaved cell, in our DFT code (142 atoms): 480 s on one H100.", "r²SCAN relaxation and single point of the cleaved cell, in our DFT code (142 atoms): 6,192 s on 32 vCPUs (AMD EPYC).", "PBEsol relaxation of the bulk, in our DFT code (2 atoms): 17 s on 16 vCPUs (AMD EPYC).", "PBEsol single points of the bicrystal and the perfect crystal, in our DFT code (142 atoms): 47 s on one H100.", "PBEsol single point of the cleaved cell, in our DFT code (142 atoms): 3,058 s on 32 vCPUs (AMD EPYC 9755).", "RPBE relaxation of the bulk, in our DFT code (2 atoms): 17 s on 16 vCPUs (AMD EPYC).", "RPBE single points of the bicrystal and the perfect crystal, in our DFT code (142 atoms): 1,848 s on 32 vCPUs (AMD EPYC 9755).", "RPBE single point of the cleaved cell, in our DFT code (142 atoms): 2,691 s on 32 vCPUs (AMD EPYC 9755).", "r²SCAN single points of the bicrystal and the perfect crystal, in our DFT code (138 atoms): 83 s on one H100.", "search for the perfect crystal's weakest flat cut, on the learned potential PET-MAD (76 atoms): 35 s on 8 vCPUs (AMD EPYC).", "r²SCAN relaxation and single point of the cleaved cell, in our DFT code (76 atoms): 6,150 s on 16 vCPUs (AMD EPYC)."]}